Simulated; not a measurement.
{"material": "amorphous SiO₂/largely crystalline HfO₂ with an oxide layer of 75% W and 25% Lu", "family": "dipole layers between amorphous silica and largely crystalline hafnia", "design": {"dopant": "Lu", "codopant": "W", "share": 75}, "added_cations_1e14_per_cm2": {"Lu": 1.81, "W": 5.44}, "method": "Learned potentials made this structure. NEP89 quenched the two films, and PET-MAD relaxed them, and then, with every mass set to 25 u, melted the middle of the stack at 5000 K, held it at 3200 K for 4.5 ps, cooled it to 1400 K in 9 ps and then to 100 K, and relaxed it. r²SCAN at 500 eV (PAW, Γ point, dipole correction) then relaxed it for up to 12 steps, towards 0.12 eV/Å. Atoms tagged 0 stayed where the potentials put them, and those tagged 2 moved as one body. The undoped stacks' and crystalline oxides' values were calculated beforehand in the DFT code, with the same PAW files. A threshold shift is the vacuum step of a blank, which is the same stack with a layer of HfO₂, less this stack's.", "check_against_measurements": "This method missed its check: for six elements, differences between mean shifts were 0.32 V off, where 0.25 was allowed and predicting no change gives 0.44. That supports a large change's direction, and not its size. The other quantities are unchecked. No measured shift was compared for Lu. No measured shift was compared for W.", "limits": "There is no silicon channel, gate metal or fixed charge, and the layer was put at the interface by hand. The potentials have no explicit long-range electrostatics. PET-MAD's energies favour large dipoles more than r²SCAN's do, so it probably exaggerates differences between layers. The slab's free faces can set its gap. The melt's height is fixed by an assumed volume for each oxide, which the added thickness mostly repeats.", "note": "This is one small glass. Its step scatters from glass to glass by 0.6 to 1.2 V, depending on the layer, so only the mean of many is a prediction. A state's shares are as the DFT code divides it among the atoms, and another division would give other shares.", "zero_of_the_shifts": "The blank only adds HfO₂ to HfO₂, which should shift nothing, yet its vacuum step lies 0.26 ± 0.05 V from that of the stack with no layer, for an unknown cause. So the zero of these shifts is unsure by about that much, and those from the blank were mostly more negative than the measured ones. This layer's mean shift is negative from the blank and positive from the stack with no layer, so the calculation doesn't show which way it moves a threshold.", "threshold_shift_of_all_cells_V": {"mean": -0.038, "standard_error": 0.074, "cells": 126, "mean_from_the_stack_with_no_layer": 0.243}, "r2SCAN": {"vacuum_step_hafnia_less_silica_eV": -0.465, "slab_gap_eV": 2.975, "highest_filled_state_shares": {"O": 0.94, "Si": 0.0, "Hf": 0.06, "W": 0.0, "Lu": 0.0}, "lowest_empty_state_shares": {"O": 0.38, "Si": 0.01, "Hf": 0.07, "W": 0.52, "Lu": 0.01}, "threshold_shift_V": -0.501, "largest_force_left_eV_per_angstrom": 0.071, "dopants": {"Lu": {"effective_coordination_number": 6.26, "oxygen_bond_angstrom": 2.261, "share_of_its_oxygens_on_Si": 0.17, "share_of_its_oxygens_on_Hf": 0.42}, "W": {"effective_coordination_number": 4.19, "oxygen_bond_angstrom": 1.809, "share_of_its_oxygens_on_Si": 0.22, "share_of_its_oxygens_on_Hf": 0.44}}, "Si_O_Si_bridges": 45, "oxygens_on_one_Si": 6, "O_O_bonds": 0}, "HSE06_on_that_structure": {"vacuum_step_hafnia_less_silica_eV": -0.484, "slab_gap_eV": 4.004}, "structure_from_the_learned_potentials": {"cell_angstrom": [10.5, 10.5, 30.0], "elements": "O Si Si Si O O O Si O O O O O O O Si O O Si Si O O Si O O Si O O Si O Si O Si O Si O O O Si O O O O O Si Si O O O Si O O O O Si O O Si O O O O O Si O Si O Si Si Si O O O O Hf O O O Hf Hf O Hf O Hf Hf O O Hf O O O O Hf O O O O Hf Hf O O O Hf O O Hf O O O O Hf O Hf Hf O O Hf Hf Hf O O O O O O O O O Hf O O Hf Hf Hf Hf O O O O Hf O O O O O O O O O O O O W O O O O O O O W W Lu O W W W O O O Lu O O", "tags": "00010101100101010011101101110001011110000001000010010101011110101100010112121211111222221212111212222222112122211212121121221211112122121122211111111111111111111111111111111", "positions_angstrom": [[7.743, 0.365, 5.438], [9.655, 6.299, 8.057], [7.18, 1.645, 6.313], [8.559, 5.652, 10.911], [1.966, 5.513, 5.64], [2.688, 4.118, 9.501], [10.245, 7.582, 7.272], [1.665, 9.049, 10.09], [0.879, 10.342, 10.642], [6.762, 8.245, 5.244], [7.498, 1.3, 7.891], [10.157, 2.122, 10.51], [8.402, 5.485, 7.406], [8.572, 10.141, 17.214], [0.429, 5.288, 7.978], [9.995, 8.006, 11.676], [3.124, 0.401, 6.665], [3.268, 7.054, 7.402], [3.702, 5.479, 12.732], [2.414, 3.568, 10.98], [6.962, 5.602, 10.749], [9.973, 4.476, 5.687], [5.75, 6.649, 10.842], [4.942, 6.349, 12.199], [5.882, 6.712, 7.231], [10.149, 3.21, 11.721], [9.227, 6.627, 12.03], [7.322, 10.277, 9.976], [1.796, 0.036, 7.534], [5.55, 1.588, 6.114], [4.544, 6.226, 7.989], [0.465, 7.953, 10.33], [3.195, 3.532, 8.081], [9.143, 6.365, 9.575], [5.936, 0.093, 13.908], [10.103, 2.474, 13.164], [4.374, 10.349, 14.204], [1.057, 1.199, 8.429], [6.973, 10.341, 8.44], [4.412, 6.795, 5.104], [4.245, 4.676, 7.607], [9.366, 8.758, 5.252], [4.045, 2.17, 8.19], [4.759, 6.512, 9.57], [7.913, 9.271, 5.833], [8.308, 4.665, 6.009], [7.144, 5.593, 5.205], [2.264, 9.379, 8.58], [3.586, 4.058, 11.968], [2.872, 6.86, 5.825], [5.365, 10.351, 8.082], [6.409, 8.11, 10.99], [7.734, 9.245, 7.481], [2.778, 8.7, 11.255], [6.051, 6.814, 5.619], [2.284, 1.964, 10.771], [7.751, 3.126, 5.983], [7.271, 9.42, 11.329], [0.613, 8.229, 12.875], [2.379, 6.397, 12.477], [0.208, 7.174, 17.331], [1.903, 3.441, 7.069], [8.911, 4.156, 11.363], [0.908, 4.65, 6.546], [1.011, 4.088, 11.602], [2.254, 8.008, 12.637], [0.64, 10.018, 6.563], [0.274, 8.526, 6.072], [4.538, 0.976, 7.232], [0.966, 1.319, 10.049], [1.712, 7.989, 5.434], [8.825, 9.128, 11.709], [8.643, 2.712, 15.329], [2.193, 5.777, 23.074], [1.847, 3.753, 19.399], [10.166, 2.282, 22.868], [9.296, 8.051, 15.122], [2.194, 9.278, 23.077], [4.641, 2.392, 20.841], [4.94, 5.7, 20.721], [3.316, 0.753, 16.586], [5.546, 7.412, 18.117], [6.677, 9.452, 14.831], [3.66, 9.276, 24.475], [6.324, 0.534, 23.373], [7.44, 2.285, 23.075], [4.912, 5.783, 22.891], [6.324, 7.532, 23.373], [3.345, 1.99, 19.142], [4.955, 0.53, 24.847], [8.733, 10.398, 19.816], [7.77, 4.034, 24.892], [9.991, 9.14, 20.778], [6.1, 0.54, 20.989], [0.974, 4.171, 21.177], [7.437, 9.283, 23.078], [6.514, 3.516, 17.03], [3.66, 2.276, 24.475], [8.917, 2.282, 24.456], [10.209, 7.532, 24.822], [7.768, 0.535, 24.89], [10.165, 5.781, 22.868], [3.659, 5.777, 24.473], [4.912, 9.282, 22.892], [1.029, 7.611, 21.027], [2.138, 0.427, 19.892], [2.512, 7.526, 24.891], [7.247, 7.789, 16.925], [2.512, 4.027, 24.891], [4.955, 7.528, 24.848], [1.08, 0.527, 23.356], [5.873, 2.463, 19.224], [10.104, 5.789, 20.792], [1.08, 4.027, 23.353], [0.853, 0.236, 21.331], [2.511, 0.526, 24.896], [7.429, 3.997, 19.026], [8.917, 5.781, 24.455], [9.924, 0.904, 18.34], [3.907, 6.794, 19.193], [10.21, 4.028, 24.824], [8.989, 7.458, 20.582], [10.207, 0.532, 24.823], [4.955, 4.03, 24.849], [8.35, 2.117, 18.611], [4.913, 2.284, 22.892], [3.61, 0.612, 21.268], [6.283, 5.768, 19.112], [4.806, 9.384, 20.796], [5.621, 7.552, 21.277], [2.194, 2.276, 23.077], [4.616, 2.216, 17.448], [1.079, 7.528, 23.353], [8.916, 9.281, 24.455], [6.942, 0.574, 19.043], [7.439, 5.782, 23.076], [1.772, 9.044, 16.37], [8.739, 4.485, 20.342], [7.77, 7.531, 24.89], [6.324, 4.032, 23.374], [10.165, 9.282, 22.868], [4.449, 3.243, 15.663], [0.615, 9.671, 18.996], [0.894, 5.634, 19.108], [6.003, 9.155, 19.106], [2.317, 6.02, 16.346], [6.48, 10.297, 12.424], [5.15, 6.079, 16.552], [0.07, 1.372, 16.473], [0.828, 1.959, 19.271], [2.76, 8.358, 14.13], [3.792, 5.271, 14.305], [8.068, 9.003, 15.925], [8.775, 4.958, 17.69], [10.412, 5.435, 15.392], [5.943, 0.772, 17.316], [9.044, 0.054, 14.559], [4.427, 8.702, 16.621], [3.565, 4.145, 20.582], [3.518, 4.159, 17.808], [3.315, 9.701, 15.696], [6.929, 3.1, 15.277], [0.868, 7.428, 15.216], [1.266, 0.521, 14.282], [10.263, 1.304, 14.677], [3.817, 5.003, 16.168], [10.441, 5.313, 17.164], [6.074, 4.032, 21.201], [0.891, 3.808, 17.466], [6.336, 1.603, 14.31], [1.83, 7.674, 18.887], [3.225, 9.263, 19.521], [6.828, 4.498, 14.313]]}, "structure_after_r2SCAN": {"cell_angstrom": [10.5, 10.5, 30.0], "elements": "O Si Si Si O O O Si O O O O O O O Si O O Si Si O O Si O O Si O O Si O Si O Si O Si O O O Si O O O O O Si Si O O O Si O O O O Si O O Si O O O O O Si O Si O Si Si Si O O O O Hf O O O Hf Hf O Hf O Hf Hf O O Hf O O O O Hf O O O O Hf Hf O O O Hf O O Hf O O O O Hf O Hf Hf O O Hf Hf Hf O O O O O O O O O Hf O O Hf Hf Hf Hf O O O O Hf O O O O O O O O O O O O W O O O O O O O W W Lu O W W W O O O Lu O O", "tags": "00010101100101010011101101110001011110000001000010010101011110101100010112121211111222221212111212222222112122211212121121221211112122121122211111111111111111111111111111111", "positions_angstrom": [[7.743, 0.365, 5.438], [9.655, 6.299, 8.057], [7.18, 1.645, 6.313], [8.561, 5.684, 10.893], [1.966, 5.513, 5.64], [2.675, 4.131, 9.482], [10.245, 7.582, 7.272], [1.678, 9.054, 10.093], [0.909, 10.354, 10.648], [6.762, 8.245, 5.244], [7.498, 1.3, 7.891], [10.175, 2.138, 10.489], [8.402, 5.485, 7.406], [8.718, 10.188, 17.189], [0.429, 5.288, 7.978], [10.022, 8.016, 11.688], [3.124, 0.401, 6.665], [3.268, 7.054, 7.402], [3.723, 5.5, 12.728], [2.416, 3.592, 10.97], [6.965, 5.642, 10.742], [9.973, 4.476, 5.687], [5.754, 6.686, 10.835], [4.944, 6.392, 12.188], [5.882, 6.712, 7.231], [10.147, 3.247, 11.68], [9.256, 6.63, 12.018], [7.361, 10.28, 9.961], [1.796, 0.036, 7.534], [5.55, 1.588, 6.114], [4.544, 6.226, 7.989], [0.475, 7.965, 10.327], [3.195, 3.532, 8.081], [9.129, 6.415, 9.557], [6.017, 0.155, 13.898], [10.073, 2.555, 13.129], [4.45, 10.405, 14.173], [1.057, 1.199, 8.429], [6.973, 10.341, 8.44], [4.412, 6.795, 5.104], [4.245, 4.676, 7.607], [9.366, 8.758, 5.252], [4.045, 2.17, 8.19], [4.761, 6.53, 9.563], [7.913, 9.271, 5.833], [8.308, 4.665, 6.009], [7.144, 5.593, 5.205], [2.264, 9.379, 8.58], [3.597, 4.097, 11.934], [2.872, 6.86, 5.825], [5.365, 10.351, 8.082], [6.41, 8.146, 10.975], [7.734, 9.245, 7.481], [2.807, 8.697, 11.231], [6.051, 6.814, 5.619], [2.295, 1.987, 10.766], [7.751, 3.126, 5.983], [7.295, 9.44, 11.326], [0.656, 8.252, 12.865], [2.394, 6.417, 12.507], [0.351, 7.218, 17.317], [1.903, 3.441, 7.069], [8.91, 4.176, 11.282], [0.908, 4.65, 6.546], [1.011, 4.122, 11.569], [2.299, 8.035, 12.632], [0.64, 10.018, 6.563], [0.274, 8.526, 6.072], [4.538, 0.976, 7.232], [0.982, 1.328, 10.052], [1.712, 7.989, 5.434], [8.84, 9.125, 11.717], [8.7, 2.787, 15.31], [2.388, 5.814, 23.036], [2.029, 3.792, 19.369], [10.361, 2.318, 22.83], [9.422, 8.125, 15.094], [2.389, 9.314, 23.039], [4.828, 2.428, 20.81], [5.13, 5.735, 20.68], [3.471, 0.786, 16.579], [5.723, 7.442, 18.094], [6.757, 9.515, 14.819], [3.855, 9.313, 24.437], [6.519, 0.57, 23.335], [7.634, 2.321, 23.037], [5.107, 5.819, 22.853], [6.519, 7.568, 23.335], [3.522, 2.039, 19.121], [5.15, 0.567, 24.809], [8.92, 10.435, 19.782], [7.965, 4.07, 24.854], [10.176, 9.178, 20.743], [6.296, 0.568, 20.956], [1.168, 4.211, 21.134], [7.632, 9.32, 23.04], [6.654, 3.588, 17.028], [3.855, 2.312, 24.437], [9.112, 2.318, 24.418], [10.404, 7.568, 24.784], [7.963, 0.571, 24.852], [10.36, 5.817, 22.83], [3.854, 5.813, 24.435], [5.106, 9.318, 22.854], [1.217, 7.649, 20.976], [2.331, 0.459, 19.858], [2.707, 7.562, 24.853], [7.391, 7.853, 16.886], [2.707, 4.063, 24.853], [5.15, 7.564, 24.81], [1.275, 0.563, 23.318], [6.053, 2.468, 19.194], [10.287, 5.837, 20.762], [1.275, 4.063, 23.315], [1.045, 0.268, 21.289], [2.706, 0.563, 24.858], [7.599, 4.015, 19.023], [9.112, 5.817, 24.417], [10.107, 0.953, 18.311], [4.085, 6.819, 19.17], [10.405, 4.065, 24.786], [9.171, 7.498, 20.557], [10.402, 0.568, 24.785], [5.15, 4.067, 24.811], [8.529, 2.154, 18.587], [5.108, 2.32, 22.854], [3.8, 0.65, 21.231], [6.462, 5.804, 19.072], [5.001, 9.422, 20.766], [5.814, 7.588, 21.232], [2.389, 2.312, 23.039], [4.784, 2.249, 17.429], [1.274, 7.564, 23.315], [9.11, 9.318, 24.417], [7.132, 0.596, 19.001], [7.634, 5.818, 23.038], [1.876, 9.132, 16.319], [8.933, 4.528, 20.304], [7.965, 7.568, 24.852], [6.519, 4.069, 23.336], [10.36, 9.318, 22.83], [4.629, 3.276, 15.651], [0.799, 9.709, 18.956], [1.06, 5.67, 19.064], [6.168, 9.196, 19.063], [2.511, 6.117, 16.347], [6.519, 10.343, 12.401], [5.312, 6.136, 16.497], [0.16, 1.456, 16.418], [1.016, 1.994, 19.226], [2.846, 8.419, 14.096], [3.864, 5.246, 14.283], [8.188, 9.082, 15.882], [8.919, 4.991, 17.66], [10.579, 5.473, 15.378], [6.12, 0.821, 17.26], [9.077, 0.124, 14.548], [4.547, 8.723, 16.612], [3.758, 4.177, 20.547], [3.699, 4.208, 17.784], [3.451, 9.738, 15.686], [6.982, 3.176, 15.256], [0.983, 7.478, 15.216], [1.266, 0.614, 14.163], [10.291, 1.387, 14.642], [3.972, 5.057, 16.156], [10.588, 5.356, 17.156], [6.274, 4.065, 21.146], [1.058, 3.863, 17.435], [6.414, 1.669, 14.267], [2.005, 7.72, 18.856], [3.407, 9.286, 19.51], [6.885, 4.58, 14.293]]}, "run_times": ["melt and quench of 2 cells with the learned potential PET-MAD, 64 runs (173 atoms): 2,756 to 6,761 s each on 4 vCPUs (AMD EPYC, Intel Xeon).", "r²SCAN relaxation, 127 runs (173 atoms): 136 to 1,190 s each on 16 vCPUs (AMD EPYC, Intel Xeon).", "HSE06 single point, 4 runs (173 atoms): 491 to 932 s each on 16 vCPUs (AMD EPYC, Intel Xeon)."]}